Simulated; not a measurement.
{"step": "NH3* → NH2* + H*", "face": "NiSi(111)", "about": "Part of a network of reactions for the thermal atomic layer deposition of NiSi on itself. The slab was cut from the crystal at rev-vdW-DF2's lattice (a = 5.156, b = 3.364, c = 5.600 Å), and is 8.2 Å thick, with its lowest 57% of atoms held and Ni and Si outermost. In rev-vdW-DF2 it had the lowest surface energy, by only 1 to 3%, of 39 endings of 9 low-index faces that aren't polar, each in its smallest cell, at chemical potentials midway between those of the film's equilibria with its two neighbouring solids. In rev-vdW-DF2's tests of this slab with Cl, CO and an adatom, a finer k-mesh than the energies' moved an energy of adsorption by up to 0.01 eV (0.8%), a wider cell (where the site was the same) by 0.009 eV (0.7%), and more held layers by 0.03 eV (2.3%), where the percentages are of those energies' mean size.", "method": "Plane-wave PAW DFT in our DFT code. rev-vdW-DF2 made the structures and vibrations, from starts that learned potentials proposed, and r²SCAN+rVV10, optB88-vdW and RPBE are single points on those structures. optB88-vdW is close kin to rev-vdW-DF2, so their agreement shows little, and RPBE has no dispersion, so it binds large fragments too weakly. A star marks what is adsorbed. Each fragment is alone in its cell on a clean face, where a film that grows is crowded and rough. Energies are electronic, with no zero-point energy unless they say so. The slab is Ni42Si48, with its lowest 51 atoms held, in a cell of 1.16 nm² by 25 Å, with a dipole correction. Its k-mesh is 2×2 shifted for structures and 3×3 shifted for energies, which are extrapolated from a Gaussian smearing of 0.2 eV. Each energy had a search for lower electronic states. rev-vdW-DF2's also tested for a magnet, and the other methods have spin only where it found one. Wavenumbers are with the slab held still, so by the reduced mass the stretch of a bond to one of its atoms is too low, by up to about half where that atom is much the lighter. Reactants and products are each at their lowest found, and apart, from runs that aren't among those timed here. Free molecules and solids were relaxed in rev-vdW-DF2 too, in cells and meshes of their own, and each method has one cutoff for them and the slab. Atoms count as bonded within 1.22 times the sum of their covalent radii plus 0.1 Å, and hollows of different stacking aren't told apart.", "search": "The learned potential PET-MAD began 18 scans and 40 guesses with the bonds half made, and refined the lowest, which it also tried at 24 other places. Another learned potential climbed from 32 copies of the lowest tops. DFT tried 2 of the lowest paths, and a lower one may exist. Moves between sites and conformers are taken to be faster than the step. One calculator jumped between all these structures, which is the likely cause of any warning on its trajectory's energy.", "known_errors": ["Against 15 barriers of small molecules on Ru, Rh, Ir and NiAl, derived from measurements (three are those of functionals that match molecular beams, one of them RPBE), the mean absolute error was 0.41 eV (46% of the mean size) in rev-vdW-DF2, 0.50 (55%) in r²SCAN+rVV10, 0.35 (39%) in optB88-vdW and 0.16 (18%) in RPBE. On average rev-vdW-DF2 put the 7 from the gas 0.56 eV (77%) too low, the 5 splittings on the surface 0.29 eV (31%) too low and the 3 recombinations 0.28 eV (22%) too high. In rev-vdW-DF2, 29 differences between them of over 0.2 eV (0.87 on average) were 58% off, and 86% had the right sign. So rev-vdW-DF2 missed our pass mark (0.2 eV and 25%, with differences under 50% off and 85% right in sign). RPBE met it. Trends between faces are barely tested. No measured case had a halogen, a precursor or a large ligand, or was on Mo or a silicide.", "A random 162 steps were searched again on PET-MAD alone, about three times as hard and from another seed. In rev-vdW-DF2 its top was over 0.1 eV lower (about 14% of a typical barrier) in 24, and that much higher in 11. Only 10 of the lower ones were converged saddles that lead to the products, and those were at most 0.5 eV lower.", "As a test of the program alone, VASP made r²SCAN+rVV10 single points on the same structures for 1099 steps of smaller fragments without spin. Its barriers differed from our DFT code's by a mean 0.004 eV (0.6% of their mean size), and by at most 0.03."], "outcome": "The top is a saddle that was converged on DFT's forces, with a negative curvature along its mode. DFT relaxations from its two sides gave the structures before and after it. Those could stop at 0.05 eV/Å, so either may be a shelf and no true minimum.", "top_above_the_reactants_eV": {"rev-vdW-DF2": 0.72, "r²SCAN+rVV10": 0.78, "optB88-vdW": 0.71, "RPBE": 0.77, "range": "0.07 eV, 9% of their mean size (0.07 eV without RPBE)"}, "top_above_the_free_molecule_eV": {"rev-vdW-DF2": -0.45, "r²SCAN+rVV10": -0.61, "optB88-vdW": -0.42, "RPBE": 0.04, "range": "0.65 eV, 171% of their mean size (0.19 eV without RPBE)", "signs": "differ, but only by RPBE's"}, "reaction_energy_eV": {"rev-vdW-DF2": -0.48, "r²SCAN+rVV10": -0.56, "optB88-vdW": -0.57, "RPBE": -0.49, "range": "0.09 eV, 17% of their mean size (0.09 eV without RPBE)", "signs": "agree"}, "rates": {"about": "By transition-state theory, at kT/h over the highest in free energy of the top and the two sides, with no tunnelling, diffusion or count of equivalent paths. Where two fragments meet, a constant is per site, and is to be multiplied by both coverages. The adsorbate's atoms vibrate harmonically on a rigid slab, with imaginary modes and those under 50 cm⁻¹ raised to that, which understates the entropy of what is loosely bound.", "°C": [200, 300, 400], "forward": {"rev-vdW-DF2_zero_point_change_to_the_top_eV": -0.2, "rev-vdW-DF2_prefactor_over_the_top_at_300_°C_per_s": "1.3e+12", "log10_rate_constant_per_s": {"rev-vdW-DF2": [6.5, 7.5, 8.3], "r²SCAN+rVV10": [5.9, 7.0, 7.8], "optB88-vdW": [6.7, 7.6, 8.3], "RPBE": [6.0, 7.1, 7.9], "range": [0.8, 0.6, 0.5], "range_without_RPBE": [0.8, 0.6, 0.5]}}, "backward": {"rev-vdW-DF2_zero_point_change_to_the_top_eV": -0.03, "rev-vdW-DF2_prefactor_over_the_top_at_300_°C_per_s": "1.1e+12", "log10_rate_constant_per_s": {"rev-vdW-DF2": [-0.4, 1.8, 3.3], "r²SCAN+rVV10": [-1.8, 0.6, 2.2], "optB88-vdW": [-1.2, 1.1, 2.7], "RPBE": [-1.0, 1.3, 2.9], "range": [1.4, 1.2, 1.1], "range_without_RPBE": [1.4, 1.2, 1.1]}}, "from_the_gas": {"about": "Of an ideal gas that is trapped at every collision, and then either leaves or takes this step, on 15 sites a nm².", "collisions_per_site_and_s_at_10_Pa": [20000.0, 18000.0, 16000.0], "log10_chance_per_collision": {"rev-vdW-DF2": [0.0, 0.0, -0.1], "r²SCAN+rVV10": [0.0, 0.0, 0.0], "optB88-vdW": [0.0, 0.0, -0.1], "RPBE": [-2.9, -2.9, -2.9], "range": [2.9, 2.9, 2.9], "range_without_RPBE": [0.0, 0.0, 0.1]}}}, "in_rev-vdW-DF2": {"apart": {"NH3*": "N to 1 Si", "H*": "H to 1 Si", "NH2*": "N to 1 Si"}, "along_the_path": {"before": {"eV_against_the_top_on_the_structures_mesh": -0.71, "parting_N1–H4_Å": 1.03, "bonded": "N to 1 Si"}, "top": {"eV_against_the_top_on_the_structures_mesh": 0.0, "parting_N1–H4_Å": 1.49, "bonded": "N to 1 Si; H to 1 Si"}, "after": {"eV_against_the_top_on_the_structures_mesh": -0.48, "parting_N1–H4_Å": 2.66, "bonded": "N to 1 Si; H to 1 Si"}}, "at_the_top": {"bonds_to_the_slab_Å": {"N1–Si(s)": [1.82], "H4–Si(s)": [1.74]}, "own_bonds_Å": {"N1–H2": 1.02, "N1–H3": 1.02}, "bader_charge_e": -0.58, "bader_charges_e": {"N1": -1.34, "H2": 0.39, "H3": 0.39, "H4": -0.01}, "work_function_eV": {"clean": 4.92, "with_it": 4.35}, "largest_move_of_a_slab_atom_Å": 0.16, "wavenumbers_cm-1": "1210i 147 321 340 542 698 765 952 1081 1492 3366 3466", "structure_Å": "N1 0.00 0.00 1.61; H2 0.30 -0.67 2.32; H3 -0.11 0.93 2.02; H4 -1.34 -0.43 1.14; Si(s) 0.81 -0.07 -0.02; Si(s) -2.40 -0.93 -0.15"}}, "notes": ["No barrier was sought between the gas and its adsorbed state."], "run_times": ["a search for a fragment's poses with the learned potential PET-MAD (94 atoms): 98 s on 16 vCPUs (AMD EPYC).", "a search for a step's saddles with the learned potential PET-MAD (94 atoms): 955 s on 16 vCPUs (AMD EPYC).", "rev-vdW-DF2 search for a saddle and its ends in our DFT code, with the learned potential PET-MAD choosing the steps (94 atoms): 707 s on 16 vCPUs (AMD EPYC).", "rev-vdW-DF2 relaxation of a slab in our DFT code (90 atoms): 40 s on 16 vCPUs (AMD EPYC).", "rev-vdW-DF2 single point on a slab in our DFT code, with a search for lower electronic states, 3 runs (90 to 94 atoms): 27 to 359 s each on 16 vCPUs (AMD EPYC).", "r²SCAN+rVV10 single point on a slab in our DFT code, with a search for lower electronic states, 2 runs (90 to 94 atoms): 126 to 210 s each on 16 vCPUs (AMD EPYC).", "optB88-vdW single point on a slab in our DFT code, with a search for lower electronic states, 2 runs (90 to 94 atoms): 44 to 63 s each on 16 vCPUs (AMD EPYC).", "RPBE single point on a slab in our DFT code, with a search for lower electronic states, 2 runs (90 to 94 atoms): 29 to 54 s each on 16 vCPUs (AMD EPYC).", "searches for saddles and their ends with a learned potential, and not DFT (94 atoms): 14 s on one shared H100.", "rev-vdW-DF2 force constants of an adsorbate by finite differences in our DFT code (94 atoms): 531 s on 16 vCPUs (AMD EPYC)."]}